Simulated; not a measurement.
{"formula": "FeZn8", "space_group": "I4/mmm", "property": "plasma frequency and Fermi velocity", "method": {"name": "r²SCAN", "program": "The DFT code and BoltzTraP2 26.3.1", "known_error": "In our tests on 28 metals, its plasma frequencies missed the measured ones by 13% in the median and were mostly too high, most of all in the magnets Fe and FeSn, at 1.7 and 2.6 times the measured."}, "notes": ["BoltzTraP2 interpolated the bands from 1738 irreducible k-points. The sums over the Fermi surface are at 300 K, without spin–orbit coupling, averaged over magnetic domains. The plasma frequency is Drude's, unscreened. All electrons are taken to have one mean free path λ, which isn't calculated. Correlations that make electrons heavier are left out.", "These are the figures of the magnetic order that is given, and can change much with that order.", "The remaining notes are on the crystal's structure and ground state.", "r²SCAN puts the magnetic metals Cr, Fe and Co too low in energy beside many of their compounds, so one that has been made can seem unstable, most of all where that element is among its competing phases.", "r²SCAN can give a metal moments that are too large, or that the real one lacks, and can choose the wrong order."], "caution": "The crystal's structure or ground state is in some doubt; see the notes after the results.", "values": {"plasma_frequency_eV": 5.46, "rms_fermi_velocity_1e5_m_per_s": 8.27, "resistivity_times_mean_free_path_1e-16_ohm_m2": 14.6, "lowest_plasma_frequency_eV": 5.12, "highest_plasma_frequency_eV": 6.08, "resistivity_times_mean_free_path_along_best_axis_1e-16_ohm_m2": 11.8, "resistivity_times_mean_free_path_along_worst_axis_1e-16_ohm_m2": 16.5}, "structure": {"cell": {"a": 8.053, "c": 3.785}, "sites": [["Fe", "2a", 0, 0, 0], ["Zn", "8h", 0.3351, 0.3351, 0], ["Zn", "8i", 0.3321, 0, 0]], "relaxed_in": "r²SCAN", "starting_structure": "a calculated one from the Alexandria database"}, "ground_state": {"method": "r²SCAN", "program": "dft", "energy_above_hull_meV_per_atom": 39, "magnetic_order": "antiferromagnetic"}, "notes_on_the_results": {"notes": ["The plasma frequency is 5.12 eV in the ab plane and 6.08 along c, with a root mean square of 5.46. On their own k-mesh, these sums have 0.23 states per eV and atom at the Fermi level.", "The resistivity times λ is 16.5 × 10⁻¹⁶ Ω m² in the ab plane and 11.8 along c, with a harmonic mean of 14.6.", "The remaining notes are on the crystal's structure and ground state.", "The crystal's relaxation began in space group C2/m with 9 atoms in the primitive cell, and ended within 0.03 Å of the higher symmetry of space group I4/mmm.", "In its magnetic order, a distortion strains the crystal by up to 0.3%, which is averaged out in the structure that is given."]}, "run_times": {"this_property": ["r²SCAN single point with band energies, 9 runs (18 atoms, 324 k-points, spin-polarised): from 30 s (bands at 100 k-points) to 75 s (bands at 320 k-points) on 16 vCPUs, summing to 8.6 min.", "BoltzTraP2, band interpolation and Boltzmann transport, 4 runs (18 atoms, 16 bands): from 19 s (100 irreducible k-points) to 39 s (1,738 irreducible k-points) on 4 vCPUs (AMD EPYC), summing to 1.9 min.", "Together these used 2.4 vCPU-hours."]}}